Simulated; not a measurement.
{"formula": "Ra2SrPuO6", "space_group": "P2_1/c", "property": "effective masses", "method": {"name": "r²SCAN without spin–orbit coupling or phonons, as the bare bands' conductivity masses, averaged over each edge's carriers at 300 K", "program": "The DFT code and BoltzTraP2 26.3.1"}, "notes": ["A carrier's mass is the harmonic mean over directions.", "The distance to the next band is the least at one k-point, among the states within 0.1 eV of the edge.", "The moments are held in their order, which a real crystal may have lost at 300 K. Another order, even of nearly the same energy, can halve or double a heavy mass.", "Values are capped at 50 mₑ. A heavier mass is only rough, and the interpolation's noise can make it far too light.", "In reality an actinide's 5f bands are much changed by spin–orbit coupling and by correlation, which are left out, so the figures for any edge that is made of them are only a rough guide.", "The remaining notes are on the crystal's structure and ground state.", "Nearly all the compounds of Ra from which the hull is built are copies of like elements' compounds, so a missing competing phase is likelier than usual.", "A partly filled 5f shell has several states in r²SCAN, and a calculation can end in one that is up to 0.1 eV per atom above the lowest, with another gap and another ranking of the magnetic orders.", "r²SCAN puts the filled 5f levels of plutonium too high and the empty ones too low, so the real gap may be much wider than r²SCAN's, as it was by 1.5 to 2 eV in our tests of three dioxides.", "With spin–orbit coupling a gap in r²SCAN is usually too narrow, so it needn't be nearer the real one than the gap without.", "r²SCAN can choose the wrong magnetic order, or give one to a crystal that really has none."], "caution": "Some of these results are doubtful; see the notes after them.", "values": {"electron_mass_mₑ": "over 50", "electron_masses_by_direction_mₑ": {"along b": "over 50", "along c": "over 50", "normal to the bc plane": "over 50"}, "electron_density_of_states_mass_mₑ": 32, "effective_density_of_conduction_states_at_300_K_per_cm3": 4.5e+21, "distance_to_the_next_conduction_band_of_its_spin_eV": 0.0, "hole_mass_mₑ": 8.1, "hole_masses_by_direction_mₑ": {"along b": 3.9, "along c": 8.7, "normal to the bc plane": "over 50"}, "hole_density_of_states_mass_mₑ": 6.9, "effective_density_of_valence_states_at_300_K_per_cm3": 4.5e+20, "distance_to_the_next_valence_band_of_its_spin_eV": 0.0}, "structure": {"cell": {"a": 6.349, "b": 6.28, "c": 10.877, "beta": 125.11}, "sites": [["Ra", "4e", 0.2544, 0.0158, 0.7509], ["Sr", "2a", 0, 0, 0], ["Pu", "2d", 0.5, 0, 0.5], ["O", "4e", 0.205, 0.0119, 0.2724], ["O", "4e", 0.2855, 0.7079, 0.0331], ["O", "4e", 0.3309, 0.2489, 0.0373]], "relaxed_in": "r²SCAN", "starting_structure": "a guess, made by putting other elements into another crystal's structure, with its cell estimated from like compounds, by learned potentials and a fit to DFT's volumes"}, "ground_state": {"method": "r²SCAN", "program": "dft", "energy_above_hull_meV_per_atom": 0, "magnetic_order": "antiferromagnetic"}, "notes_on_the_results": {"notes": ["Electrons: 57 mₑ along b, 58 along c and 1900 normal to the bc plane, with a harmonic mean of 86. Their density-of-states mass, with all bands and valleys, is 32.0 mₑ. At the edge's own wavevector, the next band of its spin lies 0.01 eV higher. Among the states within 0.1 eV of the edge, that vertical distance falls to zero.", "Holes: 3.91 mₑ along b, 8.69 along c and over 2400 normal to the bc plane, with a harmonic mean of 8.08. Their density-of-states mass, with all bands and valleys, is 6.86 mₑ. At the edge's own wavevector, the next band of its spin lies 0.10 eV lower. Among the states within 0.1 eV of the edge, that vertical distance falls to zero.", "The gap of these bands, 0.90 eV, is well under HSE06's, 2.83, so their edges may be other states than the real ones, or have other shapes.", "The magnetic cell is twice as large as the crystal's primitive cell. That folds the bands, so the next band can be the same one, brought from another wavevector.", "The remaining notes are on the crystal's structure and ground state.", "The ground state's moments on plutonium are the spins alone, without the orbital moments that spin–orbit coupling brings. The real moments on plutonium, and their order, may be quite different, or they may vanish.", "The ground state's band edges weren't searched for again with spin–orbit coupling, so its gap with that may be too wide."], "on_the_method": {"known_error": "We have no test on magnets or on bands as narrow as its electrons' and holes', whose masses depend strongly on the functional, and whose real carriers often hop as small polarons."}}, "run_times": {"this_property": ["r²SCAN single point with band energies, 6 runs (40 atoms, 54 k-points, spin-polarised): from 2.9 min (bands at 28 k-points) to 12 min (bands at 160 k-points) on 16 vCPUs (Intel Xeon), summing to 44 min.", "BoltzTraP2, band interpolation and Boltzmann transport (40 atoms, 12 bands, 90 irreducible k-points): 3 s on 4 vCPUs (Intel Xeon).", "Together these used 12 vCPU-hours."]}}